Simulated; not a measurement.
{"conductor": "Ag (fcc)", "boundary": "Σ37 (610)[001] symmetric tilt boundary", "disorientation_deg": 18.9, "series": ["The resistance of grain boundaries in Ag (fcc): symmetric tilt about [001]", "The resistance of the Σ37 (610)[001] symmetric tilt boundary in cubic conductors"], "method": "Landauer transmission at zero bias between two semi-infinite perfect crystals, from plane-wave PAW DFT in our DFT code, in r²SCAN, PBEsol and LAK (the meta-GGA of Lebeda, Aschebrock and Kümmel), all on one structure. The junction's potential comes from a slab of 163 atoms, with about 15 Å or more of each crystal, k-points that span 38 Å or more, a Gaussian smearing of 0.1 eV and no search for lower electronic states. Each crystal's potential comes from a bulk run of its own. The plane waves fade out smoothly around 420 eV in r²SCAN, 330 eV in PBEsol and 570 eV in LAK. The conductance per area, G, is averaged over the electrons' energies at 300 K, with the atoms at rest, and is summed over 2,000 inequivalent k-points in r²SCAN, which the program refined. With G₁ and G₂ the perfect crystals' ballistic conductances, the specific resistance is 1/G − (1/G₁ + 1/G₂)/2, a formula that takes the arriving electrons' directions to be randomised. 1 fΩ m² is 10⁻¹⁵ Ω m². In r²SCAN, PBEsol and LAK we left out the program's second self-consistent run, at 300 K and on refined k-points.", "structure_found_by": "The clean boundary is flat, ordered and at 0 K. 2,499 trials on interatomic potentials, ranked by the learned potential PET-MAD, proposed its forms. r²SCAN relaxed the best in a periodic bicrystal, whose boundaries are about 13 Å apart, and this is the lowest that ended soundly, or the simplest that ties with it. It was then set between two perfect crystals at r²SCAN's lattice, which were held at the offset of that bicrystal's grains, and r²SCAN relaxed the 26 Å between them again, in a slab with about 7 Å or more of each.", "tests": "On 15 ordered grain boundaries in 11 conductors, 25 Å of each crystal in the slab changed the resistance by at most 0.5%. Relaxing a region about 10 Å thicker around each of those boundaries changed its resistance by at most 2%. As a second code, SIESTA with TBtrans repeated 200 of our smaller ordered boundaries in PBEsol, on the same structures and by the same formula. Of those, 95 had a guest, and 183 were drawn at random. It gave no result on 2 more. Our DFT code's whole resistance differed from SIESTA's by a median 1.3%, and by at most 20%.", "lab_check": "This method missed its lab check. As a share of what measured polycrystals show for each boundary crossed, which is itself uncertain by up to twofold, the median resistance of clean coincidence boundaries was about 90% in Al, 20% in Cu and 20% in Ni. Against less certain measurements it was about 50% in Au and 80% in Mo. Aluminium's coherent twin resisted 9 times as much as in its one measurement, in each of two programs. Earlier studies by this method missed too, as real boundaries in bulk metals resisted more than the calculated ones.", "results": {"r²SCAN": {"specific_resistance_fOhm_m2": 0.0819, "conductance_per_fOhm_m2": 0.8078, "perfect_crystal's_ballistic_conductance_per_fOhm_m2": 0.865, "percent_of_channels_reflected": 6.62, "program's_estimate_of_the_k_sum's_error_in_the_conductance_percent": 0.1}, "PBEsol": {"specific_resistance_fOhm_m2": 0.0885, "conductance_per_fOhm_m2": 0.8013, "perfect_crystal's_ballistic_conductance_per_fOhm_m2": 0.862, "percent_of_channels_reflected": 7.09, "program's_estimate_of_the_k_sum's_error_in_the_conductance_percent": 0.2}, "LAK": {"specific_resistance_fOhm_m2": 0.0781, "conductance_per_fOhm_m2": 0.8088, "perfect_crystal's_ballistic_conductance_per_fOhm_m2": 0.863, "percent_of_channels_reflected": 6.31, "program's_estimate_of_the_k_sum's_error_in_the_conductance_percent": 0.1}}, "range_across_methods_as_percent_of_their_mean": 12.6, "resistivity_that_one_such_boundary_across_a_line_every_10_nm_would_add_uOhm_cm": {"r²SCAN": 0.819, "PBEsol": 0.885, "LAK": 0.781}, "copper_calculated_likewise": {"boundary": "Σ37 (610)[001] symmetric tilt boundary", "specific_resistance_fOhm_m2": {"r²SCAN": 0.0933, "PBEsol": 0.0928, "LAK": 0.0967}, "this_boundary's_over_that": {"r²SCAN": 0.88, "PBEsol": 0.95, "LAK": 0.81}}, "the_boundary": {"about": "In r²SCAN, for the clean boundary in the periodic bicrystal. A bond joins atoms within 3.5 Å. An atom is disturbed if its neighbours lie, as a root mean square, over a tenth of the shortest bond from their places in either grain.", "lattice_constants_A": [4.105, 4.105, 4.105], "energy_J_m2": 0.528, "excess_volume_A3_per_A2": 0.26, "repeat's_area_A2": 51.3, "the_boundary's_plane_is": "a mirror", "disturbed_atoms_per_nm2": 25.4, "net_bonds_missing_per_nm2": 5.9, "shortest_distances_A": {"bicrystal": {"Ag–Ag": 2.68}, "bulk": {"Ag–Ag": 2.9}}}, "its_electrons": {"method": "r²SCAN", "percent_reflected_at_0.15_eV_below_the_Fermi_level_at_it_and_0.15_eV_above": [6.0, 6.6, 7.5], "least_and_most_Bader_charge_e": {"between_the_crystals": {"Ag": [-0.04, 0.05]}, "in_the_lower_crystal": {"Ag": 0.0}}}, "structure": {"repeat_in_the_plane_A": [[4.105, 0.0, 0.0], [2.0525, 12.485, 0.0]], "lower_crystal": {"fills_the_heights_below_A": 0.637, "vectors_A": [[-4.105, 0.0, 0.0], [-2.0525, -12.485, 0.0], [-2.0525, -2.0246, 0.3374]], "atoms_A": [["Ag", 1.026, 1.012, 6.543]]}, "atoms_between_A": [["Ag", 3.079, 10.461, 0.807], ["Ag", 5.131, 8.431, 1.148], ["Ag", 3.079, 6.405, 1.489], ["Ag", 1.026, 4.386, 1.825], ["Ag", 3.079, 2.369, 2.153], ["Ag", 1.026, 0.346, 2.487], ["Ag", 5.131, 10.8, 2.819], ["Ag", 3.079, 8.767, 3.163], ["Ag", 5.131, 6.737, 3.517], ["Ag", 3.079, 4.715, 3.865], ["Ag", 1.026, 2.699, 4.192], ["Ag", 3.079, 0.682, 4.506], ["Ag", 3.079, 11.142, 4.829], ["Ag", 5.131, 9.119, 5.172], ["Ag", 3.079, 7.089, 5.532], ["Ag", 1.026, 5.043, 5.894], ["Ag", 3.079, 3.003, 6.237], ["Ag", 1.026, 0.991, 6.548], ["Ag", 5.131, 11.49, 6.854], ["Ag", 3.079, 9.499, 7.189], ["Ag", 5.131, 7.462, 7.529], ["Ag", 3.079, 5.38, 7.879], ["Ag", 1.026, 3.289, 8.256], ["Ag", 3.079, 1.265, 8.631], ["Ag", 3.079, 11.835, 8.958], ["Ag", 5.131, 9.909, 9.23], ["Ag", 3.079, 7.847, 9.498], ["Ag", 1.026, 5.715, 9.805], ["Ag", 3.079, 3.558, 10.219], ["Ag", 1.026, 1.547, 10.77], ["Ag", 5.131, 12.234, 11.233], ["Ag", 3.079, 10.275, 11.336], ["Ag", 5.131, 8.214, 11.426], ["Ag", 3.079, 5.985, 11.671], ["Ag", 1.026, 3.903, 12.083], ["Ag", 3.079, 2.146, 13.422], ["Ag", 1.026, 0.071, 13.422], ["Ag", 5.131, 10.411, 13.422], ["Ag", 3.079, 8.344, 13.422], ["Ag", 5.131, 6.322, 13.422], ["Ag", 1.026, 3.903, 14.762], ["Ag", 3.079, 5.985, 15.174], ["Ag", 5.131, 8.214, 15.419], ["Ag", 3.079, 10.275, 15.509], ["Ag", 5.131, 12.234, 15.612], ["Ag", 1.026, 1.547, 16.075], ["Ag", 3.079, 3.558, 16.626], ["Ag", 1.026, 5.715, 17.04], ["Ag", 3.079, 7.847, 17.347], ["Ag", 5.131, 9.909, 17.615], ["Ag", 3.079, 11.835, 17.887], ["Ag", 3.079, 1.265, 18.214], ["Ag", 1.026, 3.289, 18.589], ["Ag", 3.079, 5.38, 18.966], ["Ag", 5.131, 7.462, 19.316], ["Ag", 3.079, 9.499, 19.656], ["Ag", 5.131, 11.49, 19.991], ["Ag", 1.026, 0.991, 20.297], ["Ag", 3.079, 3.003, 20.608], ["Ag", 1.026, 5.043, 20.951], ["Ag", 3.079, 7.089, 21.313], ["Ag", 5.131, 9.119, 21.673], ["Ag", 3.079, 11.142, 22.016], ["Ag", 3.079, 0.682, 22.339], ["Ag", 1.026, 2.699, 22.653], ["Ag", 3.079, 4.715, 22.98], ["Ag", 5.131, 6.737, 23.328], ["Ag", 3.079, 8.767, 23.682], ["Ag", 5.131, 10.8, 24.026], ["Ag", 1.026, 0.346, 24.358], ["Ag", 3.079, 2.369, 24.692], ["Ag", 1.026, 4.386, 25.02], ["Ag", 3.079, 6.405, 25.356], ["Ag", 5.131, 8.431, 25.697], ["Ag", 3.079, 10.461, 26.038]], "upper_crystal": {"fills_the_heights_above_A": 26.207, "vectors_A": [[4.105, 0.0, 0.0], [2.0525, 12.485, 0.0], [2.0525, 2.0246, 0.3374]], "atoms_A": [["Ag", 5.131, 11.473, 19.965]]}}, "run_times": ["r²SCAN relaxation between two leads, in our DFT code (117 atoms): 15 s on one H100.", "r²SCAN transmission in our DFT code (163 atoms): 290 s on one H100.", "PBEsol transmission in our DFT code (163 atoms): 251 s on one H100.", "LAK transmission in our DFT code (163 atoms): 361 s on one H100."]}